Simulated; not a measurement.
{"formula": "ZnNiSnO4", "space_group": "Imma", "property": "infrared spectrum", "method": {"name": "r²SCAN+U (U = 2.4 eV on Ni), from the harmonic vibrations at Γ and the Born charges, with those charges from Berry phases, and with the electronic permittivity in PBEsol+U (U = 6.2 eV on Ni)", "program": "dft", "known_error": "In our tests of r²SCAN on 200 measured infrared and Raman lines of 41 crystals, half of the frequencies were within 1.6% and nine in ten within 7%, soft ones worst, but no intensity was compared with a measurement; none of those tests was on a magnet."}, "notes": ["By symmetry, the optical modes are 5Ag + 2B1g + 4B2g + 4B3g, seen in Raman spectra alone; 8B1u + 6B2u + 6B3u, seen in infrared spectra alone; and 4Au, seen in neither.", "Only a few kinds of bond are examined in naming a mode's motion, so it may also stretch others.", "The lines are at their harmonic, transverse frequencies. Stability away from Γ wasn't calculated. Intensities are areas, averaged over directions and for a mole of the formula as it's written. A relative one has the largest as 100, and is null where symmetry forbids the line. Brackets give the direction of the field that is absorbed. Only the main shares of the kinetic energy are given.", "The values leave out spin–orbit coupling.", "The remaining notes are on the crystal's structure and ground state.", "In our tests on oxides of divalent Mn or Ni, the gap in r²SCAN with a U was mostly too narrow, by up to 1.8 eV.", "r²SCAN+U can choose the wrong magnetic order, or give one to a crystal that really has none."], "caution": "Some of these results are doubtful; see the notes after them.", "values": {"infrared_active_lines": 20, "strongest_line_cm-1": 406, "its_intensity_km_per_mol": 1278, "total_intensity_km_per_mol": 3786, "highest_polar_longitudinal_frequency_cm-1": 667, "lines": [{"frequency_cm-1": 116, "symmetry": "Au", "relative_intensity": null, "raman_active": false, "kinetic_energy": "Sn 76%, Ni 16%"}, {"frequency_cm-1": 120, "symmetry": "B2u (∥ b)", "relative_intensity": 0, "raman_active": false, "kinetic_energy": "Sn 67%, Ni 18%"}, {"frequency_cm-1": 135, "symmetry": "B3u (∥ a)", "relative_intensity": 2, "raman_active": false, "kinetic_energy": "Ni 68%, Sn 16%"}, {"frequency_cm-1": 154, "symmetry": "B2u (∥ b)", "relative_intensity": 0, "raman_active": false, "kinetic_energy": "Zn 44%, Sn 43%"}, {"frequency_cm-1": 163, "symmetry": "B1u (∥ c)", "relative_intensity": 2, "raman_active": false, "kinetic_energy": "Zn 55%, Sn 22%"}, {"frequency_cm-1": 164, "symmetry": "B3g", "relative_intensity": null, "raman_active": true, "kinetic_energy": "Zn 90%"}, {"frequency_cm-1": 167, "symmetry": "B3u (∥ a)", "relative_intensity": 4, "raman_active": false, "kinetic_energy": "Zn 57%, Ni 25%"}, {"frequency_cm-1": 168, "symmetry": "Ag", "relative_intensity": null, "raman_active": true, "kinetic_energy": "Zn 92%"}, {"frequency_cm-1": 173, "symmetry": "B2g", "relative_intensity": null, "raman_active": true, "kinetic_energy": "Zn 95%"}, {"frequency_cm-1": 215, "symmetry": "B1u (∥ c)", "relative_intensity": 0, "raman_active": false, "kinetic_energy": "Ni 68%, Sn 29%"}, {"frequency_cm-1": 219, "symmetry": "Au", "relative_intensity": null, "raman_active": false, "kinetic_energy": "Ni 78%, Sn 19%"}, {"frequency_cm-1": 286, "symmetry": "B3u (∥ a)", "relative_intensity": 3, "raman_active": false, "kinetic_energy": "Ni 58%, Sn 22%, Zn 15%"}, {"frequency_cm-1": 290, "symmetry": "B1u (∥ c)", "relative_intensity": 4, "raman_active": false, "kinetic_energy": "Sn 41%, Ni 32%, Zn 22%"}, {"frequency_cm-1": 292, "symmetry": "B2u (∥ b)", "relative_intensity": 1, "raman_active": false, "kinetic_energy": "Ni 45%, Sn 26%, Zn 25%"}, {"frequency_cm-1": 309, "symmetry": "B1g", "relative_intensity": null, "raman_active": true, "kinetic_energy": "O 100%"}, {"frequency_cm-1": 320, "symmetry": "B2g", "relative_intensity": null, "raman_active": true, "kinetic_energy": "O 97%"}, {"frequency_cm-1": 347, "symmetry": "B1u (∥ c)", "relative_intensity": 3, "raman_active": false, "kinetic_energy": "Ni 57%, Sn 37%"}, {"frequency_cm-1": 351, "symmetry": "Ag", "relative_intensity": null, "raman_active": true, "kinetic_energy": "O 93%"}, {"frequency_cm-1": 368, "symmetry": "B3u (∥ a)", "relative_intensity": 44, "raman_active": false, "kinetic_energy": "O 73%, Ni 22%"}, {"frequency_cm-1": 379, "symmetry": "B3u (∥ a)", "relative_intensity": 0, "raman_active": false, "kinetic_energy": "O 90%"}, {"frequency_cm-1": 388, "symmetry": "B1u (∥ c)", "relative_intensity": 54, "raman_active": false, "kinetic_energy": "O 78%, Sn 18%"}, {"frequency_cm-1": 390, "symmetry": "B3g", "relative_intensity": null, "raman_active": true, "kinetic_energy": "O 94%"}, {"frequency_cm-1": 393, "symmetry": "Au", "relative_intensity": null, "raman_active": false, "kinetic_energy": "O 92%"}, {"frequency_cm-1": 406, "symmetry": "B2u (∥ b)", "relative_intensity": 100, "raman_active": false, "kinetic_energy": "O 78%"}, {"frequency_cm-1": 411, "symmetry": "B1g", "relative_intensity": null, "raman_active": true, "kinetic_energy": "O 100%", "motion": "stretches Sn–O"}, {"frequency_cm-1": 448, "symmetry": "B3g", "relative_intensity": null, "raman_active": true, "kinetic_energy": "O 97%", "motion": "stretches Sn–O and Zn–O"}, {"frequency_cm-1": 449, "symmetry": "B2g", "relative_intensity": null, "raman_active": true, "kinetic_energy": "O 99%", "motion": "stretches Sn–O and Zn–O"}, {"frequency_cm-1": 472, "symmetry": "B2u (∥ b)", "relative_intensity": 6, "raman_active": false, "kinetic_energy": "O 91%", "motion": "stretches Sn–O"}, {"frequency_cm-1": 481, "symmetry": "B1u (∥ c)", "relative_intensity": 1, "raman_active": false, "kinetic_energy": "O 93%"}, {"frequency_cm-1": 489, "symmetry": "Ag", "relative_intensity": null, "raman_active": true, "kinetic_energy": "O 99%", "motion": "stretches Sn–O"}, {"frequency_cm-1": 513, "symmetry": "B2g", "relative_intensity": null, "raman_active": true, "kinetic_energy": "O 99%"}, {"frequency_cm-1": 517, "symmetry": "B3u (∥ a)", "relative_intensity": 38, "raman_active": false, "kinetic_energy": "O 88%", "motion": "stretches Sn–O and Zn–O"}, {"frequency_cm-1": 521, "symmetry": "Au", "relative_intensity": null, "raman_active": false, "kinetic_energy": "O 97%", "motion": "stretches Sn–O"}, {"frequency_cm-1": 540, "symmetry": "Ag", "relative_intensity": null, "raman_active": true, "kinetic_energy": "O 100%"}, {"frequency_cm-1": 566, "symmetry": "B1u (∥ c)", "relative_intensity": 27, "raman_active": false, "kinetic_energy": "O 92%", "motion": "stretches Sn–O"}, {"frequency_cm-1": 590, "symmetry": "B2u (∥ b)", "relative_intensity": 2, "raman_active": false, "kinetic_energy": "O 89%", "motion": "stretches Sn–O"}, {"frequency_cm-1": 613, "symmetry": "B3g", "relative_intensity": null, "raman_active": true, "kinetic_energy": "O 100%", "motion": "stretches Sn–O"}, {"frequency_cm-1": 644, "symmetry": "B1u (∥ c)", "relative_intensity": 4, "raman_active": false, "kinetic_energy": "O 96%", "motion": "stretches Sn–O and Zn–O"}, {"frequency_cm-1": 655, "symmetry": "Ag", "relative_intensity": null, "raman_active": true, "kinetic_energy": "O 100%", "motion": "stretches Zn–O and Sn–O"}]}, "structure": {"cell": {"a": 5.98, "b": 6.229, "c": 8.556}, "sites": [["Zn", "4e", 0, 0.25, 0.6385], ["Ni", "4c", 0.25, 0.25, 0.25], ["Sn", "4a", 0, 0, 0], ["O", "8h", 0, 0.0183, 0.2373], ["O", "8i", 0.2336, 0.25, 0.0042]], "relaxed_in": "r²SCAN+U (U = 2.4 eV on Ni)", "starting_structure": "a calculated one from the Alexandria database"}, "ground_state": {"method": "r²SCAN+U", "program": "dft", "energy_above_hull_meV_per_atom": 7, "magnetic_order": "antiferromagnetic"}, "notes_on_the_results": {"notes": ["HSE06 gave no electronic permittivity. The response to a field didn't converge with the k-points of our usual mesh, and no finer one was run. So PBEsol stood in for HSE06, with a U of 6.2 eV on Ni. In our tests PBEsol+U's value was 8 to 34% above HSE06's in seven magnets, and 81% in one with a narrow gap, so it doesn't compare well with another crystal's in HSE06.", "The Born charges, as means over directions and each element's atoms, are 2.31 for Zn, 1.91 for Ni, 3.81 for Sn and −2.01 for O. A line's dipole needn't follow from the mean Born charges, since their principal values run from 1.50 to 2.37 for Ni.", "The remaining notes are on the crystal's structure and ground state.", "The crystal lies 7 meV per atom above another structure of this formula, one built by analogy with a form of ZnNiGeO₄, in space group P4_122."]}, "run_times": {"this_property": ["r²SCAN+U finite-difference Γ-point phonons with their ground state (28 atoms, 72 k-points, spin-polarised): 6.7 min on 16 vCPUs (AMD EPYC).", "r²SCAN+U single point with Berry-phase polarisation, 16 runs (28 atoms, 100 k-points, spin-polarised): 16 to 61 s each on 16 vCPUs (AMD EPYC), summing to 11 min.", "HSE06 single point (28 atoms, 18 k-points, spin-polarised): 41 s on 16 vCPUs (AMD EPYC).", "HSE06 DFPT permittivity and Born charges with their ground state (28 atoms, 18 k-points, spin-polarised): 25 min on 32 vCPUs (AMD EPYC).", "PBEsol+U single point (28 atoms, 36 k-points, spin-polarised): 21 s on 4 vCPUs (AMD EPYC).", "PBEsol+U single point (28 atoms, 144 k-points, spin-polarised): 16 s on 16 vCPUs (AMD EPYC).", "PBEsol+U single point with band energies, 2 runs (28 atoms, 144 k-points, spin-polarised): 18 s (bands at 4 k-points) and 36 s (bands at 72 k-points) on 16 vCPUs (AMD EPYC).", "PBEsol+U DFPT permittivity and Born charges with their ground state (28 atoms, 72 k-points, further k-points of its own for the field's response, spin-polarised): 2.3 min on 16 vCPUs (AMD EPYC).", "Together these used 19 vCPU-hours."]}}